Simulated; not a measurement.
{"formula": "MnGa2Se4", "space_group": "I-4", "property": "magnetic ground state among collinear orders", "method": {"name": "r²SCAN", "program": "dft", "known_error": "On insulators without a U in our tests, it told rightly whether a magnet has a net moment or is an antiferromagnet in 124 of 135, missed measured ordered moments by 0.4 μB on average, and gave an order to 9 of 22 that really have none."}, "notes": ["The moments are spins alone, and a site's is that within a sphere whose radius is about 0.4 of its atom's shortest bond."], "caution": "Some of these results are doubtful; see the notes after them.", "values": {"magnetic_order": "antiferromagnetic", "kind_of_order_is_decided_in_this_method": true, "net_moment_μB_per_formula_unit": 0.0, "site_moments_μB": {"Mn": [4.3, -4.3]}, "list_of_orders": [{"order": "the ground state's order (spins opposed in half of the Mn–Mn pairs at 5.70 Å and half at 6.76 Å)", "energy_meV_per_magnetic_atom": -7.8}, {"order": "spins opposed in all of the Mn–Mn pairs at 5.70 Å and half at 6.76 Å", "energy_meV_per_magnetic_atom": -3.6}, {"order": "spins opposed in none of the Mn–Mn pairs at 5.70 Å and all at 6.76 Å", "energy_meV_per_magnetic_atom": -3.2}, {"order": "parallel spins", "energy_meV_per_magnetic_atom": 0}]}, "structure": {"cell": {"a": 5.701, "c": 10.848}, "sites": [["Mn", "2a", 0, 0, 0], ["Ga", "2b", 0, 0, 0.5], ["Ga", "2c", 0, 0.5, 0.25], ["Se", "8g", 0.2346, 0.2466, 0.6335]], "relaxed_in": "r²SCAN", "starting_structure": "a measured one from the Crystallography Open Database"}, "measured": ["The measured magnetic order is antiferromagnetic, at 4.2 K, by neutron diffraction, on a powder (Rimet et al., Journal de Physique, 1982).", "A real order can be non-collinear, or repeat over a longer distance than any of the few arrangements that are calculated."], "ground_state": {"method": "r²SCAN", "program": "dft", "energy_above_hull_meV_per_atom": 0}, "notes_on_the_results": {"notes": ["By their coarse meshes of k-points, the list's energies can be several meV off.", "Spins are opposed in half of the Mn–Mn pairs at 5.70 Å and in half at 6.76 Å. The spins form alternating (101) layers, 5.0 Å apart.", "This is the lowest state found from four collinear starts. The list's distances and energies, per Mn, are from rougher runs with fewer k-points, on the structure relaxed from parallel spins. With the full k-points, and relaxed only where that promised a gain, this state lies 7.7 meV per Mn below parallel spins.", "Without a U, the gap in r²SCAN of a compound with moments on an open d shell can be several times too narrow."]}}